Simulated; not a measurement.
{"formula": "C6H10CuLi2O11", "space_group": "P-1", "property": "refractive index and optical absorption", "method": {"name": "r²SCAN+rVV10 by independent particles, moved to HSE06's gap, without excitons, local fields, phonons or spin–orbit coupling", "program": "dft", "known_error": "We have no test on magnets, and in our tests on 54 other crystals with direct gaps over 1.2 eV, it missed the refractive index measured below the gap by 3% on average."}, "notes": ["The onsets share the error of HSE06's gap. In our tests on nine magnetic oxides of copper, HSE06's gap was always wider than the measured one, by 1.4 eV on average.", "Coordinates of k are in the reciprocal axes of the conventional cell.", "The remaining notes are on the crystal's structure and ground state.", "r²SCAN binds monovalent Cu in oxides too weakly against divalent Cu and the metal, by about 0.1 eV for each Cu atom in our test against measurement. So it makes Cu₂O unstable against CuO and Cu, though the real one is stable.", "Without a U, the gap in r²SCAN+rVV10 of a compound with moments on an open d shell can be several times too narrow.", "r²SCAN+rVV10 can choose the wrong magnetic order, or give one to a crystal that really has none."], "caution": "Some of these results are doubtful; see the notes after them.", "structure": {"cell": {"a": 6.578, "b": 8.73, "c": 10.64, "alpha": 79.41, "beta": 73.54, "gamma": 69.71}, "sites": [["Li", "2i", 0.0159, 0.3448, 0.0613], ["Li", "2i", 0.2091, -0.0013, 0.5025], ["Cu", "2i", 0.2922, 0.3244, 0.5169], ["H", "2i", 0.098, 0.0464, 0.2978], ["H", "2i", 0.1231, 0.8568, 0.3267], ["H", "2i", 0.1616, 0.7543, 0.0808], ["H", "2i", 0.1949, 0.849, 0.9368], ["H", "2i", 0.2864, 0.4673, 0.1159], ["H", "2i", 0.2611, 0.6757, 0.6028], ["H", "2i", 0.3093, 0.8042, 0.6688], ["H", "2i", 0.3203, 0.1346, 0.9145], ["H", "2i", 0.4992, 0.3713, 0.1997], ["H", "2i", 0.4589, 0.8388, 0.2186], ["C", "2i", 0.225, 0.281, 0.2709], ["C", "2i", 0.2372, 0.5626, 0.2976], ["C", "2i", 0.248, 0.3597, 0.7893], ["C", "2i", 0.3176, 0.4215, 0.2131], ["C", "2i", 0.3275, 0.0657, 0.7308], ["C", "2i", 0.3618, 0.1767, 0.8106], ["O", "2i", 0.0898, 0.9578, 0.3688], ["O", "2i", 0.1223, 0.7738, 0.9959], ["O", "2i", 0.1548, 0.2218, 0.1995], ["O", "2i", 0.1665, 0.4374, 0.8893], ["O", "2i", 0.1872, 0.7048, 0.2402], ["O", "2i", 0.2257, 0.2243, 0.3898], ["O", "2i", 0.2251, 0.5376, 0.4203], ["O", "2i", 0.2455, 0.4303, 0.6736], ["O", "2i", 0.3046, 0.9314, 0.7837], ["O", "2i", 0.3354, 0.1072, 0.6082], ["O", "2i", 0.3315, 0.761, 0.585]], "relaxed_in": "r²SCAN+rVV10", "starting_structure": "a measured one from the Crystallography Open Database"}, "values": {"refractive_index_at_long_wavelengths": 1.55, "electronic_permittivity": 2.4, "refractive_index_at_589_nm": 1.56, "refractive_index_at_589_nm_by_polarisation": {"perpendicular to the bc plane": 1.44, "at 15° from b": 1.58, "at 26° from c": 1.65}, "birefringence_at_long_wavelengths": 0.199, "birefringence_at_589_nm": 0.21, "abbe_number": 61, "onset_of_direct_absorption_at_1_per_μm_eV": 5.45, "onset_above_band_gap_eV": 0.97, "onset_of_direct_absorption_at_10_per_μm_eV": 6.15, "direct_absorption_at_589_nm_per_μm": 0, "efficiency_of_an_ideal_solar_cell_0.5_μm_thick_by_direct_absorption_percent": 0.0}, "ground_state": {"method": "r²SCAN+rVV10", "program": "dft", "energy_above_hull_meV_per_atom": 74, "magnetic_order": "ferromagnetic", "kind_of_order_is_decided_in_this_method": false}, "notes_on_the_results": {"notes": ["Every transition is moved up by 2.79 eV, which makes the least direct gap 4.83 eV, as in HSE06. The band gap in HSE06 is 4.48 eV, and without a phonon or the flip of a spin nothing is absorbed between the two.", "The transition across r²SCAN+rVV10's least direct gap, at a point near k = (−0.06, 0.33, 0.1), is forbidden or nearly so: its Kane energy 2|p|²/m is under 0.01 eV. No transition at that point up to 3.0 eV higher has a mean Kane energy of 1 eV.", "Direct absorption that is under 1 per μm, but can still matter in a thick piece, begins at the least direct gap of 4.83 eV.", "Some polarisation reaches 1 per μm at 4.85 eV, and each has done so by 6.13 eV. But they don't all reach it at once until 6.85 eV.", "Up to 12 eV, the mean ε₂, smoothed by 0.1 eV, has peaks of 1.2 at 6.4 eV, 1.5 at 9.0 eV and 2.3 at 9.8 eV.", "The shift exceeds the gap that it corrects, so the strength of the absorption near the edge is uncertain. Where that absorption is strong, the index is uncertain too, even at long wavelengths. In a magnet one shift for all transitions is crude, and those within an ion's own shell, which colour many such crystals, are missing. Local fields, which are strong in a molecule or a molecular ion, would lower the index most along its bonds, and can halve the birefringence, though they hardly changed a carbonate's.", "The remaining notes are on the crystal's structure and ground state.", "Its volume ends 6% smaller than in the measured structure from which it began.", "The magnetic order is undecided, since the lowest states are too close to rank with confidence."]}, "run_times": {"this_property": ["HSE06 single point with band energies (60 atoms, 18 k-points, bands at 9 k-points, spin-polarised): 65 s on 32 vCPUs (AMD EPYC).", "r²SCAN+rVV10 single point with independent-particle optics (60 atoms, 90 k-points, 264 bands, k·p interpolation between the k-points, spin-polarised): 3.3 min on 16 vCPUs (AMD EPYC).", "r²SCAN+rVV10 single point with independent-particle optics (60 atoms, 90 k-points, 1 k-point for the optics, 77 empty bands, spin-polarised): 3.0 min on 16 vCPUs (AMD EPYC).", "Together these used 2.3 vCPU-hours."]}}